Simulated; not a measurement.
{"formula": "Ba5Te4I", "space_group": "Immm", "property": "relaxed structure and formation energy", "method": {"name": "r²SCAN+rVV10", "program": "dft"}, "notes": ["A learned potential took the relaxation's first steps, and DFT finished it. No distortion of lower symmetry was looked for, except any that an order of spins or orbitals brings, so the crystal may be unstable against one.", "The values with spin–orbit coupling rest on a further run, with no atom moved. All the others leave it out.", "The hull is built from a list of measured and predicted phases of these elements, in the same method. Most of those were relaxed by a learned potential and then loosely by DFT, which in a few left the potential's cell as it was.", "The states at the Fermi level are averaged over about 0.1 eV.", "A label such as Ba1 counts that element's sites, in the structure's order.", "The formation energy is relative to bcc Ba, trigonal Te and solid I₂."], "values": {"formation_energy_eV_per_atom": -2.027, "energy_above_hull_meV_per_atom": 7, "cohesive_energy_eV_per_atom": 4.29, "band_gap_eV": 0.0, "states_at_fermi_level_per_eV_per_atom": 0.29, "unenhanced_sommerfeld_coefficient_mJ_per_K2_per_mol_of_atoms": 0.68, "density_g_per_cm3": 5.14, "volume_Å3_per_atom": 42.74, "magnetic_order": "none", "formation_energy_with_spin_orbit_eV_per_atom": -2.02, "band_gap_with_spin_orbit_eV": 0.0, "states_at_fermi_level_with_spin_orbit_per_eV_per_atom": 0.29, "dimensions_of_bonding": 3, "is_polar": false, "nearest_neighbours_Å": {"Ba–Te": 3.4, "Ba–I": 3.49}, "neighbours": {"Ba1": "4 Te at 3.47 Å and 2 I at 3.49 Å [BaTe₄I₂ octahedron]", "Ba2": "6 Te (2 at 3.49, 2 at 3.50 and 2 at 3.52 Å) [BaTe₆ octahedron]", "Ba3": "4 Te (2 at 3.40 and 2 at 3.50 Å) and 2 I at 3.61 Å [BaTe₄I₂ octahedron, angles 87 to 93°]", "Te1": "6 Ba (2 at 3.47, 2 at 3.50 and 2 at 3.52 Å)", "Te2": "6 Ba (2 at 3.40, 2 at 3.49 and 2 at 3.50 Å)", "I": "6 Ba (2 at 3.49 and 4 at 3.61 Å)"}, "lowest_mixture_of_other_formulas": [{"formula": "Ba6Te5I", "space_group": "C2/m", "share_of_atoms": 0.8, "formation_energy_eV_per_atom": -2.051, "structure_is_from": "Alexandria"}, {"formula": "Ba3Te2I", "space_group": "Immm", "share_of_atoms": 0.2, "formation_energy_eV_per_atom": -1.966, "structure_is_from": "Alexandria"}], "energy_above_that_mixture_meV_per_atom": 7}, "structure": {"cell": {"a": 4.949, "b": 6.985, "c": 24.726}, "sites": [["Ba", "2a", 0, 0, 0], ["Ba", "4i", 0, 0, 0.1991], ["Ba", "4i", 0, 0, 0.3937], ["Te", "4j", 0.5, 0, 0.0981], ["Te", "4j", 0.5, 0, 0.2993], ["I", "2d", 0.5, 0, 0.5]], "relaxed_in": "r²SCAN+rVV10", "before_relaxation": {"source": "a calculated one from the Alexandria database", "space_group": "Immm", "cell": {"a": 5.002, "b": 7.055, "c": 25.006}, "sites": [["Ba", "2a", 0, 0, 0], ["Ba", "4i", 0, 0, 0.199], ["Ba", "4i", 0, 0, 0.3924], ["Te", "4j", 0.5, 0, 0.0979], ["Te", "4j", 0.5, 0, 0.2988], ["I", "2d", 0.5, 0, 0.5]]}}, "notes_on_the_results": {"notes": ["Through their 4 Te and 2 I, Ba1 and Ba3 each share edges with 12 Ba, and corners with 6 Ba (Ba–Te/I–Ba 173 to 180°). Through its 6 Te, Ba2 shares edges with 12 Ba, and corners with 6 Ba (Ba–Te–Ba 178 to 179°).", "Another structure of this formula, one built by analogy with a form of Ba₅Se₄I, in space group C2/m, lies 6 meV per atom below the crystal. That structure has a formation energy of −2.033 eV per atom and 42.8 Å³ per atom, and is listed with 10 atoms in its primitive cell. On its own mesh of k-points, that structure's gap is zero in r²SCAN+rVV10.", "The relaxed crystal is itself among the listed phases, one from Alexandria.", "No moments survive from a start with parallel spins."], "on_the_method": {"known_error": "On compounds with a large volume per atom in our tests, it missed measured formation enthalpies by 0.06 eV per atom and volumes by 1.7% on average. Its competing phases and elements may have used any of our builds. Put on one zero, their energies agreed within 0.13 meV per atom in nine of ten, but about one magnetic run in fifty ended in another state."}}, "run_times": {"relaxation_and_ground_state": ["The learned potential PET-MAD, first guess at the structure, which DFT may not use (10 atoms): 11 s on 4 vCPUs (AMD EPYC).", "r²SCAN+rVV10 single point, 2 runs (10 atoms): 13 s (80 k-points, light settings) and 27 s (25 k-points, spin-polarised) on 4 vCPUs (Intel Xeon).", "r²SCAN+rVV10 single point (10 atoms, 80 k-points, spin-polarised, light settings): 15 s on 16 vCPUs (Intel Xeon).", "r²SCAN+rVV10 relaxation, 2 runs (10 atoms): 7 s (240 k-points, 3 steps) and 21 s (96 k-points, 5 steps) on 16 vCPUs.", "r²SCAN+rVV10 single point with band energies (10 atoms, 120 k-points, bands at 93 k-points): 21 s on 16 vCPUs (Intel Xeon).", "r²SCAN+rVV10 single point with density of states (10 atoms, 64 k-points, 512-point k-mesh for the density of states): 19 s on 16 vCPUs (Intel Xeon).", "r²SCAN+rVV10+SOC single point with density of states (10 atoms, 64 k-points, 512-point k-mesh for the density of states): 69 s on 16 vCPUs (Intel Xeon).", "Together these used 44 vCPU-minutes."]}}